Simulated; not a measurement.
{"formula": "Cs2Sc2TiS6", "space_group": "C2/m", "property": "Bader charges", "method": {"name": "r²SCAN+rVV10, with Bader's analysis of the density", "program": "our DFT code", "known_error": "In our tests on over 100 crystals, our DFT code's and VASP's mean charges of an element differed by 0.01 e in the median, and by about 0.3 e at most, in perchlorates, where our DFT code's match a calculation with all the electrons."}, "notes": ["A Bader charge is not an oxidation state: in a salt it's usually smaller, and in an alloy it also counts how the atoms share the space.", "Our own script averages the atoms' charges, and gives any maximum of the density on a bond between two like atoms of a non-metal or metalloid to those atoms.", "The remaining notes are on the crystal's structure and ground state.", "The gap in r²SCAN+rVV10 is typically 20 to 30% too narrow, by our tests."], "values": {"mean_charges_e": {"Cs": 0.81, "Sc": 1.87, "Ti": 1.93, "S": -1.22}, "mean_basin_volumes_Å3": {"Cs": 34.7, "Sc": 10.1, "Ti": 9.0, "S": 29.7}}, "structure": {"cell": {"a": 6.401, "b": 11.062, "c": 8.405, "beta": 105.38}, "sites": [["Cs", "4g", 0, 0.1683, 0], ["Sc", "4h", 0, 0.3328, 0.5], ["Ti", "2c", 0, 0, 0.5], ["S", "4i", 0.261, 0, 0.3301], ["S", "8j", 0.2201, 0.1584, 0.6715]], "relaxed_in": "r²SCAN+rVV10", "starting_structure": "a calculated one from the Alexandria database"}, "ground_state": {"method": "r²SCAN+rVV10", "program": "our DFT code", "energy_above_hull_meV_per_atom": 29, "magnetic_order": "none"}, "notes_on_the_results": {"notes": ["The basins leave out 4% of the cell, where the density is under 0.001 electrons per bohr³."]}, "run_times": {"this_property": ["Our DFT code, r²SCAN+rVV10 single point with Bader charges (11 atoms, 144 k-points): 17 s on 16 vCPUs (Intel Xeon)."]}}